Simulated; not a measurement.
{"formula": "Y2MgVO6", "space_group": "P2_1/c", "property": "refractive index and optical absorption", "method": {"name": "r²SCAN+U by independent particles, moved to HSE06's gap, without excitons, local fields, phonons or spin–orbit coupling", "program": "dft", "known_error": "We have no test on magnets, and in our tests on 54 other crystals with direct gaps over 1.2 eV, it missed the refractive index measured below the gap by 3% on average."}, "notes": ["The onsets share the error of HSE06's gap. In our tests on seven magnetic oxides of Ti or V, HSE06's gap was 0.9 to 2.2 eV wider than the measured one.", "The remaining notes are on the crystal's structure and ground state.", "r²SCAN+U can choose the wrong magnetic order, or give one to a crystal that really has none.", "A U can give moments to a compound with one d electron that really has none, as it does the metal SrVO₃, and VO₂, whose ions really pair."], "caution": "Some of these results are doubtful; see the notes after them.", "values": {"refractive_index_at_long_wavelengths": 2.06, "electronic_permittivity": 4.23, "refractive_index_at_589_nm": 2.11, "refractive_index_at_589_nm_by_polarisation": {"at 8° from a": 2.08, "along b": 2.09, "nearly perpendicular to the ab plane": 2.15}, "birefringence_at_long_wavelengths": 0.059, "birefringence_at_589_nm": 0.068, "abbe_number": 27, "onset_of_direct_absorption_at_1_per_μm_eV": 3.07, "onset_above_band_gap_eV": 0.09, "onset_of_direct_absorption_at_10_per_μm_eV": 4.71, "direct_absorption_at_589_nm_per_μm": 0, "efficiency_of_an_ideal_solar_cell_0.5_μm_thick_by_direct_absorption_percent": 2.1}, "structure": {"cell": {"a": 5.282, "b": 5.609, "c": 9.129, "beta": 124.96}, "sites": [["Y", "4e", 0.2265, 0.0688, 0.7482], ["Mg", "2a", 0, 0, 0], ["V", "2d", 0.5, 0, 0.5], ["O", "4e", 0.1455, 0.1906, 0.4463], ["O", "4e", 0.2529, 0.7036, 0.4398], ["O", "4e", 0.3708, 0.0366, 0.2623]], "relaxed_in": "r²SCAN+U (U = 1 eV on V)", "starting_structure": "a calculated one from the Alexandria database"}, "ground_state": {"method": "r²SCAN+U", "program": "dft", "energy_above_hull_meV_per_atom": 5, "magnetic_order": "antiferromagnetic"}, "notes_on_the_results": {"notes": ["Every transition is moved up by 1.63 eV, which makes the least direct gap 2.99 eV, as in HSE06. That is also its band gap, to within 0.02 eV.", "The transition across r²SCAN+U's least direct gap is forbidden or nearly so: its Kane energy 2|p|²/m is under 0.01 eV. No transition at that point up to 3.0 eV higher has a mean Kane energy of 1 eV.", "The polarisations' onsets lie close together: their spread, from where one reaches 1 per μm to where all do, is 0.08 eV.", "Up to 10 eV, the mean ε₂, smoothed by 0.1 eV, has 5 peaks, of which the lowest in energy and the most prominent are 0.25 at 3.2 eV, 2.7 at 5.0 eV, 2.8 at 5.8 eV and 4.5 at 8.0 eV.", "Sunlight (AM1.5G) offers 2.0 mA/cm² above the band gap of 2.97 eV, of which a film 500 nm thick on a mirror, with no reflection at its front, absorbs 0.9. With only the radiative loss of a perfect absorber with that gap, a film's efficiency would be 2.1%. That is as uncertain as the absorption near the edge.", "The shift exceeds the gap that it corrects, so the strength of the absorption near the edge is uncertain. Where that absorption is strong, the index is uncertain too, even at long wavelengths. In a magnet one shift for all transitions is crude, and those within an ion's own shell, which colour many such crystals, are missing."]}, "run_times": {"this_property": ["HSE06 single point with band energies (40 atoms, 16 k-points, bands at 7 k-points, spin-polarised): 5.5 min on 16 vCPUs (AMD EPYC).", "r²SCAN+U single point with independent-particle optics, 2 runs (40 atoms, 96 k-points, spin-polarised): 2.5 min (1 k-point for the optics, 109 empty bands) and 92 min (163 empty bands, k·p interpolation between the k-points) on 16 vCPUs (AMD EPYC).", "Together these used 27 vCPU-hours."]}}